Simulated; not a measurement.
{"formula": "MgAl2O4", "space_group": "Fd-3m", "property": "permittivity and refractive index", "units": {}, "notes": ["The starting structure is a measured one from the Crystallography Open Database, with 14 atoms in the primitive cell.", "A method without structure_from relaxed the crystal itself. Its time sums all of its runs on this crystal, with any search of magnetic orders. A method with structure_from starts from that ground state, whose runs its time leaves out, and so does one with relaxed_again_from, which then relaxes the crystal by its own method. Runs on elements and free atoms, which many crystals share, are mostly left out too. Machines differ, so like runs' times can differ severalfold. K-points are counted before symmetry."], "calculated": {"the local density approximation": [{"method": "LDA", "program": "our DFT code", "structure_from": "LDA", "calculation": "the dielectric response", "qualified_as": {"refractive index": "of the electrons alone, at long wavelengths", "birefringence": "of the electrons alone, at long wavelengths; in size"}, "values": {"static permittivity": 8.03, "electronic permittivity": 3.08, "refractive index": 1.75, "birefringence": 0.0}, "vCPU_hours": 0.056, "longest_run": "Our DFT code, LDA DFPT Γ-point phonons, permittivity and Born charges with their ground state (14 atoms, 4×4×4 k-mesh, 4×4×4 k-mesh for the field's response in a reduced basis): 50 s on 4 vCPUs (Intel Xeon)"}], "GGAs": [{"method": "BLYP", "program": "our DFT code", "structure_from": "BLYP", "calculation": "the dielectric response", "qualified_as": {"refractive index": "of the electrons alone, at long wavelengths", "birefringence": "of the electrons alone, at long wavelengths; in size"}, "values": {"static permittivity": 8.87, "electronic permittivity": 3.02, "refractive index": 1.74, "birefringence": 0.0}, "vCPU_hours": 0.07, "longest_run": "Our DFT code, BLYP DFPT Γ-point phonons, permittivity and Born charges with their ground state (14 atoms, 4×4×4 k-mesh, 4×4×4 k-mesh for the field's response in a reduced basis): 63 s on 4 vCPUs (Intel Xeon)"}, {"method": "PBE", "program": "our DFT code", "structure_from": "PBE", "calculation": "the dielectric response", "qualified_as": {"refractive index": "of the electrons alone, at long wavelengths", "birefringence": "of the electrons alone, at long wavelengths; in size"}, "values": {"static permittivity": 8.65, "electronic permittivity": 3.1, "refractive index": 1.76, "birefringence": 0.0}, "vCPU_hours": 0.047, "longest_run": "Our DFT code, PBE DFPT Γ-point phonons, permittivity and Born charges with their ground state (14 atoms, 4×4×4 k-mesh, 4×4×4 k-mesh for the field's response in a reduced basis): 42 s on 4 vCPUs (Intel Xeon)"}, {"method": "PBEsol", "program": "our DFT code", "structure_from": "PBEsol", "calculation": "the dielectric response", "qualified_as": {"refractive index": "of the electrons alone, at long wavelengths", "birefringence": "of the electrons alone, at long wavelengths; in size"}, "values": {"static permittivity": 8.34, "electronic permittivity": 3.12, "refractive index": 1.77, "birefringence": 0.0}, "vCPU_hours": 0.061, "longest_run": "Our DFT code, PBEsol DFPT Γ-point phonons, permittivity and Born charges with their ground state (14 atoms, 4×4×4 k-mesh, 4×4×4 k-mesh for the field's response in a reduced basis): 55 s on 4 vCPUs (Intel Xeon)"}, {"method": "revPBE", "program": "our DFT code", "structure_from": "revPBE", "calculation": "the dielectric response", "qualified_as": {"refractive index": "of the electrons alone, at long wavelengths", "birefringence": "of the electrons alone, at long wavelengths; in size"}, "values": {"static permittivity": 8.88, "electronic permittivity": 3.09, "refractive index": 1.76, "birefringence": 0.0}, "vCPU_hours": 0.069, "longest_run": "Our DFT code, revPBE DFPT Γ-point phonons, permittivity and Born charges with their ground state (14 atoms, 4×4×4 k-mesh, 4×4×4 k-mesh for the field's response in a reduced basis): 62 s on 4 vCPUs (Intel Xeon)"}, {"method": "RPBE", "program": "our DFT code", "structure_from": "RPBE", "calculation": "the dielectric response", "qualified_as": {"refractive index": "of the electrons alone, at long wavelengths", "birefringence": "of the electrons alone, at long wavelengths; in size"}, "values": {"static permittivity": 8.95, "electronic permittivity": 3.09, "refractive index": 1.76, "birefringence": 0.0}, "vCPU_hours": 0.058, "longest_run": "Our DFT code, RPBE DFPT Γ-point phonons, permittivity and Born charges with their ground state (14 atoms, 4×4×4 k-mesh, 4×4×4 k-mesh for the field's response in a reduced basis): 52 s on 4 vCPUs (Intel Xeon)"}], "GGAs with dispersion forces": [{"method": "PBE+D3", "program": "our DFT code", "structure_from": "PBE+D3", "calculation": "the dielectric response", "qualified_as": {"refractive index": "of the electrons alone, at long wavelengths", "birefringence": "of the electrons alone, at long wavelengths; in size"}, "values": {"static permittivity": 8.31, "electronic permittivity": 3.08, "refractive index": 1.75, "birefringence": 0.0}, "vCPU_hours": 0.12, "longest_run": "Our DFT code, PBE+D3 DFPT Γ-point phonons, permittivity and Born charges with their ground state (14 atoms, 4×4×4 k-mesh, 4×4×4 k-mesh for the field's response in a reduced basis): 1.9 min on 4 vCPUs (Intel Xeon)"}, {"method": "revPBE+D3", "program": "our DFT code", "structure_from": "revPBE+D3", "calculation": "the dielectric response", "qualified_as": {"refractive index": "of the electrons alone, at long wavelengths", "birefringence": "of the electrons alone, at long wavelengths; in size"}, "values": {"static permittivity": 8.18, "electronic permittivity": 3.06, "refractive index": 1.75, "birefringence": 0.0}, "vCPU_hours": 0.056, "longest_run": "Our DFT code, revPBE+D3 DFPT Γ-point phonons, permittivity and Born charges with their ground state (14 atoms, 4×4×4 k-mesh, 4×4×4 k-mesh for the field's response in a reduced basis): 50 s on 4 vCPUs (Intel Xeon)"}], "meta-GGAs": [{"method": "r²SCAN", "program": "our DFT code", "structure_from": "r²SCAN", "calculation": "the dielectric response", "qualified_as": {"refractive index": "of the electrons alone, at long wavelengths", "birefringence": "of the electrons alone, at long wavelengths; in size"}, "values": {"static permittivity": 7.93, "electronic permittivity": 2.9, "refractive index": 1.7, "birefringence": 0.0}, "vCPU_hours": 0.12, "longest_run": "Our DFT code, r²SCAN DFPT Γ-point phonons, permittivity and Born charges with their ground state (14 atoms, 4×4×4 k-mesh, 4×4×4 k-mesh for the field's response in a reduced basis, 8×8×8 k-mesh for the sum of the electric susceptibility): 1.9 min on 4 vCPUs (Intel Xeon)"}, {"method": "r²SCAN", "program": "VASP 6.6.1", "structure_from": "r²SCAN", "calculation": "the dielectric response", "qualified_as": {"refractive index": "of the electrons alone, at long wavelengths", "birefringence": "of the electrons alone, at long wavelengths; in size"}, "notes": ["VASP calculated the response to a field from finite fields, and the vibrations at Γ from displacements in r²SCAN, for the crystal as our DFT code relaxed it."], "values": {"static permittivity": 7.77, "electronic permittivity": 2.88, "refractive index": 1.7, "birefringence": 0.0}}, {"method": "r²SCAN", "program": "our DFT code", "structure_from": "r²SCAN+rVV10", "calculation": "the dielectric response", "qualified_as": {"refractive index": "of the electrons alone, at long wavelengths", "birefringence": "of the electrons alone, at long wavelengths; in size"}, "values": {"electronic permittivity": 2.9, "refractive index": 1.7, "birefringence": 0.0}, "vCPU_hours": 0.42, "longest_run": "Our DFT code, r²SCAN+rVV10 finite-difference Γ-point phonons with their ground state (14 atoms, 4×4×4 k-mesh): 79 s on 16 vCPUs (Intel Xeon)", "time_is_shared_with": ["r²SCAN+rVV10"]}, {"method": "r²SCAN", "program": "our DFT code", "structure_from": "r²SCAN+D4", "calculation": "the dielectric response", "qualified_as": {"refractive index": "of the electrons alone, at long wavelengths", "birefringence": "of the electrons alone, at long wavelengths; in size"}, "values": {"electronic permittivity": 2.9, "refractive index": 1.7, "birefringence": 0.0}, "vCPU_hours": 0.17, "longest_run": "Our DFT code, r²SCAN+D4 finite-difference Γ-point phonons with their ground state (14 atoms, 4×4×4 k-mesh): 81 s on 4 vCPUs (Intel Xeon)", "time_is_shared_with": ["r²SCAN+D4"]}, {"method": "r²SCAN+D3", "program": "our DFT code", "structure_from": "r²SCAN+D3", "calculation": "the dielectric response", "qualified_as": {"refractive index": "of the electrons alone, at long wavelengths", "birefringence": "of the electrons alone, at long wavelengths; in size"}, "values": {"static permittivity": 7.79, "electronic permittivity": 2.9, "refractive index": 1.7, "birefringence": 0.0}, "vCPU_hours": 0.14, "longest_run": "Our DFT code, r²SCAN+D3 DFPT Γ-point phonons, permittivity and Born charges with their ground state (14 atoms, 4×4×4 k-mesh, 4×4×4 k-mesh for the field's response in a reduced basis): 2.0 min on 4 vCPUs (Intel Xeon)"}, {"method": "r²SCAN+D4", "program": "our DFT code", "structure_from": "r²SCAN+D4", "calculation": "the dielectric response", "values": {"static permittivity": 7.83}, "vCPU_hours": 0.17, "longest_run": "Our DFT code, r²SCAN+D4 finite-difference Γ-point phonons with their ground state (14 atoms, 4×4×4 k-mesh): 81 s on 4 vCPUs (Intel Xeon)", "time_is_shared_with": ["r²SCAN"]}, {"method": "r²SCAN+rVV10", "program": "our DFT code", "structure_from": "r²SCAN+rVV10", "calculation": "the dielectric response", "values": {"static permittivity": 7.84}, "vCPU_hours": 0.42, "longest_run": "Our DFT code, r²SCAN+rVV10 finite-difference Γ-point phonons with their ground state (14 atoms, 4×4×4 k-mesh): 79 s on 16 vCPUs (Intel Xeon)", "time_is_shared_with": ["r²SCAN"]}], "hybrid functionals": [{"method": "B3LYP", "program": "our DFT code", "structure_from": "B3LYP", "calculation": "the dielectric response", "qualified_as": {"refractive index": "of the electrons alone, at long wavelengths", "birefringence": "of the electrons alone, at long wavelengths; in size"}, "values": {"static permittivity": 8.24, "electronic permittivity": 2.84, "refractive index": 1.68, "birefringence": 0.0}, "vCPU_hours": 1.5, "longest_run": "Our DFT code, B3LYP DFPT permittivity and Born charges with their ground state (14 atoms, 4×4×4 k-mesh): 3.4 min on 16 vCPUs (Intel Xeon)"}, {"method": "HSE06", "program": "our DFT code", "structure_from": "HSE06", "calculation": "the dielectric response", "qualified_as": {"refractive index": "of the electrons alone, at long wavelengths", "birefringence": "of the electrons alone, at long wavelengths; in size"}, "values": {"static permittivity": 7.94, "electronic permittivity": 2.87, "refractive index": 1.69, "birefringence": 0.0}, "vCPU_hours": 1.2, "longest_run": "Our DFT code, HSE06 DFPT Γ-point phonons with their ground state (14 atoms, 4×4×4 k-mesh): 2.5 min on 16 vCPUs (Intel Xeon)"}, {"method": "HSE06+D3", "program": "our DFT code", "structure_from": "HSE06+D3", "calculation": "the dielectric response", "qualified_as": {"refractive index": "of the electrons alone, at long wavelengths", "birefringence": "of the electrons alone, at long wavelengths; in size"}, "values": {"static permittivity": 7.61, "electronic permittivity": 2.86, "refractive index": 1.69, "birefringence": 0.0}, "vCPU_hours": 1.0, "longest_run": "Our DFT code, HSE06 DFPT permittivity and Born charges with their ground state (14 atoms, 3×3×3 k-mesh, 4×4×4 k-mesh for the field's response in a reduced basis, 3×3×3 k-mesh for the exact exchange in that response): 2.0 min on 16 vCPUs (Intel Xeon)"}, {"method": "HSEsol", "program": "our DFT code", "structure_from": "HSEsol", "calculation": "the dielectric response", "qualified_as": {"refractive index": "of the electrons alone, at long wavelengths", "birefringence": "of the electrons alone, at long wavelengths; in size"}, "values": {"static permittivity": 7.77, "electronic permittivity": 2.88, "refractive index": 1.7, "birefringence": 0.0}, "vCPU_hours": 2.4, "longest_run": "Our DFT code, HSEsol DFPT Γ-point phonons with their ground state (14 atoms, 4×4×4 k-mesh): 6.6 min on 16 vCPUs (Intel Xeon)"}, {"method": "PBE0", "program": "our DFT code", "structure_from": "PBE0", "calculation": "the dielectric response", "qualified_as": {"refractive index": "of the electrons alone, at long wavelengths", "birefringence": "of the electrons alone, at long wavelengths; in size"}, "values": {"static permittivity": 7.98, "electronic permittivity": 2.86, "refractive index": 1.69, "birefringence": 0.0}, "vCPU_hours": 0.65, "longest_run": "Our DFT code, PBE0 DFPT Γ-point phonons with their ground state (14 atoms, 4×4×4 k-mesh): 2.1 min on 16 vCPUs (Intel Xeon)"}, {"method": "r²SCAN with independent particles and HSE06's gap", "program": "our DFT code", "structure_from": "r²SCAN", "calculation": "an absorption spectrum", "values": {"electronic permittivity": 2.78}, "vCPU_hours": 0.079, "longest_run": "Our DFT code, r²SCAN single point with independent-particle optics (14 atoms, 5×5×5 k-mesh, 36 empty bands): 28 s on 4 vCPUs (Intel Xeon)", "time_is_shared_with": ["r²SCAN with independent particles and HSE06's gap, at 589 nm", "r²SCAN with independent particles and HSE06's gap, at long wavelengths"]}, {"method": "r²SCAN with independent particles and HSE06's gap, at 589 nm", "program": "our DFT code", "structure_from": "r²SCAN", "calculation": "an absorption spectrum", "qualified_as": {"birefringence": "in size"}, "values": {"refractive index": 1.68, "birefringence": 0.0}, "vCPU_hours": 0.079, "longest_run": "Our DFT code, r²SCAN single point with independent-particle optics (14 atoms, 5×5×5 k-mesh, 36 empty bands): 28 s on 4 vCPUs (Intel Xeon)", "time_is_shared_with": ["r²SCAN with independent particles and HSE06's gap", "r²SCAN with independent particles and HSE06's gap, at long wavelengths"]}, {"method": "r²SCAN with independent particles and HSE06's gap, at long wavelengths", "program": "our DFT code", "structure_from": "r²SCAN", "calculation": "an absorption spectrum", "qualified_as": {"birefringence": "in size"}, "values": {"refractive index": 1.67, "birefringence": 0.0}, "vCPU_hours": 0.079, "longest_run": "Our DFT code, r²SCAN single point with independent-particle optics (14 atoms, 5×5×5 k-mesh, 36 empty bands): 28 s on 4 vCPUs (Intel Xeon)", "time_is_shared_with": ["r²SCAN with independent particles and HSE06's gap", "r²SCAN with independent particles and HSE06's gap, at 589 nm"]}, {"method": "r²SCAN0", "program": "our DFT code", "structure_from": "r²SCAN0", "calculation": "the dielectric response", "qualified_as": {"refractive index": "of the electrons alone, at long wavelengths", "birefringence": "of the electrons alone, at long wavelengths; in size"}, "values": {"static permittivity": 7.61, "electronic permittivity": 2.77, "refractive index": 1.66, "birefringence": 0.0}, "vCPU_hours": 0.94, "longest_run": "Our DFT code, r²SCAN0 DFPT Γ-point phonons with their ground state (14 atoms, 4×4×4 k-mesh): 3.0 min on 16 vCPUs (Intel Xeon)"}, {"method": "r²SCANh", "program": "our DFT code", "structure_from": "r²SCANh", "calculation": "the dielectric response", "qualified_as": {"refractive index": "of the electrons alone, at long wavelengths", "birefringence": "of the electrons alone, at long wavelengths; in size"}, "values": {"static permittivity": 7.79, "electronic permittivity": 2.84, "refractive index": 1.69, "birefringence": 0.0}, "vCPU_hours": 1.0, "longest_run": "Our DFT code, r²SCANh DFPT Γ-point phonons with their ground state (14 atoms, 4×4×4 k-mesh): 2.8 min on 16 vCPUs (Intel Xeon)"}]}}